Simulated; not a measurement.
{"formula": "K3AgZr2Se6", "space_group": "C2/m", "property": "relaxed structure and formation energy", "method": {"name": "r²SCAN+rVV10", "program": "dft"}, "notes": ["A learned potential took the relaxation's first steps, and DFT finished it. No distortion of lower symmetry was looked for, except any that an order of spins or orbitals brings, so the crystal may be unstable against one.", "The hull is built from a list of measured and predicted phases of these elements, in the same method. Most of those were relaxed by a learned potential and then loosely by DFT, which in a few left the potential's cell as it was.", "In our tests the cohesive energies of 22 transition metals missed by 0.4 eV per atom on average, and a compound carries its elements' errors in proportion.", "A label such as K1 counts that element's sites, in the structure's order.", "The formation energy is relative to bcc K, fcc Ag, ω-Zr (lower in r²SCAN+rVV10 than its usual form) and trigonal Se.", "Our list of phases has no other structure of this formula, so none was compared.", "r²SCAN+rVV10 puts Cu's and Ag's filled d levels too high, so such a compound's gap is typically 0.6 to 1.1 eV too narrow, and can close."], "values": {"formation_energy_eV_per_atom": -1.4, "energy_above_hull_meV_per_atom": 28, "cohesive_energy_eV_per_atom": 4.24, "band_gap_eV": 1.44, "gap_is_direct": false, "least_direct_gap_eV": 1.49, "density_g_per_cm3": 4.63, "volume_Å3_per_atom": 26.34, "magnetic_order": "none", "dimensions_of_bonding": 3, "is_polar": false, "nearest_neighbours_Å": {"Zr–Se": 2.71, "Ag–Se": 2.87, "K–Se": 3.14}, "neighbours": {"K1": "6 Se (2 at 3.14 and 4 at 3.28 Å) [KSe₆ octahedron, angles 75 to 105°]", "K2": "6 Se (2 at 3.18, 2 at 3.23 and 2 at 3.27 Å) [KSe₆ octahedron, angles 74 to 108°]", "Ag": "6 Se (2 at 2.87 and 4 at 2.93 Å) [AgSe₆ octahedron, angles 84 to 96°]", "Zr": "6 Se (4 at 2.71 and 2 at 2.72 Å) [ZrSe₆ octahedron, angles 83 to 94°]", "Se1": "2 Zr at 2.72 Å, 1 Ag at 2.87 Å and 3 K (1 at 3.14 and 2 at 3.23 Å)", "Se2": "2 Zr at 2.71 Å, 1 Ag at 2.93 Å and 3 K (1 at 3.18, 1 at 3.27 and 1 at 3.28 Å)"}, "shortest_distances_of_other_pairs_Å": {"K–K": 3.78}, "lowest_mixture_of_other_formulas": [{"formula": "K2ZrSe3", "space_group": "C2/m", "share_of_atoms": 0.5, "formation_energy_eV_per_atom": -1.59, "structure_is_by_analogy": true}, {"formula": "KAgZrSe3", "space_group": "P2_1/m", "share_of_atoms": 0.5, "formation_energy_eV_per_atom": -1.265, "structure_is_from": "Alexandria"}], "energy_above_that_mixture_meV_per_atom": 28}, "structure": {"cell": {"a": 6.98, "b": 12.111, "c": 7.825, "beta": 107.1}, "sites": [["K", "2a", 0, 0, 0], ["K", "4g", 0, 0.344, 0], ["Ag", "2d", 0, 0.5, 0.5], ["Zr", "4h", 0, 0.1685, 0.5], ["Se", "4i", 0.2125, 0, 0.6972], ["Se", "8j", 0.2463, 0.3215, 0.7042]], "relaxed_in": "r²SCAN+rVV10", "before_relaxation": {"source": "a calculated one from the Alexandria database", "space_group": "C2/m", "cell": {"a": 7.06, "b": 12.271, "c": 7.947, "beta": 107.1}, "sites": [["K", "2a", 0, 0, 0], ["K", "4g", 0, 0.3427, 0], ["Ag", "2d", 0, 0.5, 0.5], ["Zr", "4h", 0, 0.1685, 0.5], ["Se", "4i", 0.2108, 0, 0.6957], ["Se", "8j", 0.2462, 0.3209, 0.7017]]}}, "notes_on_the_results": {"notes": ["Through its 6 Se, Ag shares edges with 6 Zr. Through its 6 Se, Zr shares edges with 3 Ag and 3 Zr. That count leaves out K.", "No moments survive from a start with parallel spins.", "The band gap is indirect, from the zone-boundary point k = (0.5, 0.5, 0) to the zone-boundary point k = (0, 1, 0). The least direct gap lies at the zone-boundary point k = (0, 1, 0). Here k is in the reciprocal axes of the conventional cell."], "on_the_method": {"known_error": "On compounds with a large volume per atom in our tests, it missed measured formation enthalpies by 0.06 eV per atom and volumes by 1.7% on average. Its competing phases and elements may have used any of our builds. Put on one zero, their energies agreed within 0.13 meV per atom in nine of ten, but about one magnetic run in fifty ended in another state."}}, "run_times": {"relaxation_and_ground_state": ["The learned potential PET-MAD, first guess at the structure, which DFT may not use (12 atoms): 9 s on 4 vCPUs (AMD EPYC).", "r²SCAN+rVV10 single point (12 atoms, 30 k-points, spin-polarised): 20 s on 4 vCPUs (Intel Xeon).", "r²SCAN+rVV10 single point (12 atoms, 135 k-points): 9 s on 16 vCPUs (Intel Xeon).", "r²SCAN+rVV10 relaxation (12 atoms, 30 k-points, 5 steps): 9 s on 16 vCPUs (Intel Xeon).", "r²SCAN+rVV10 single point with band energies, 2 runs (12 atoms, 30 k-points): 12 s (bands at 78 k-points) and 12 s (bands at 47 k-points) on 16 vCPUs (Intel Xeon).", "Together these used 13 vCPU-minutes."]}}